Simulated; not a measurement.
{"step": "BO* → B* + O*", "face": "Ir(111)", "about": "Part of a survey of atoms and small clusters of C, B, Si and P, some with N or O, which a precursor or co-reactant might leave in the thermal atomic layer deposition of Ir on itself. The slab was cut from the crystal at rev-vdW-DF2's lattice (a = 3.859 Å), and is 11.1 Å thick, with its lowest 67% of atoms held. In rev-vdW-DF2's tests of this slab with Cl, CO and an adatom, a finer k-mesh than the energies' moved an energy of adsorption by up to 0.02 eV (1.0%), a wider cell (where the site was the same) by 0.05 eV (2.3%), and more held layers by 0.06 eV (2.9%), where the percentages are of those energies' mean size.", "method": "Plane-wave PAW DFT in our DFT code. rev-vdW-DF2 made the structures and vibrations, from starts that learned potentials proposed, and r²SCAN+rVV10, optB88-vdW and RPBE are single points on those structures. optB88-vdW is close kin to rev-vdW-DF2, so their agreement shows little, and RPBE has no dispersion, so it binds large fragments too weakly. A star marks what is adsorbed. Each fragment is alone in its cell on a clean face, where a film that grows is crowded and rough. Energies are electronic, with no zero-point energy unless they say so. The slab is Ir96, with its lowest 64 atoms held, in a cell of 1.03 nm² by 27.5 Å, with a dipole correction. Its k-mesh is 2×2 shifted for structures and 3×3 shifted for energies, which are extrapolated from a Gaussian smearing of 0.2 eV. Each energy had a search for lower electronic states. rev-vdW-DF2's also tested for a magnet, and the other methods have spin only where it found one. Wavenumbers are with the slab held still, so by the reduced mass the stretch of a bond to one of its atoms is too low, by up to about half where that atom is much the lighter. Reactants and products are each at their lowest found, and apart, from runs that aren't among those timed here. Atoms count as bonded within 1.22 times the sum of their covalent radii plus 0.1 Å, and hollows of different stacking aren't told apart.", "search": "The learned potential PET-MAD began 18 scans and 40 guesses with the bonds half made, and refined the lowest, which it also tried at 24 other places. Another learned potential climbed from 32 copies of the lowest tops. DFT tried 2 of the lowest paths, and a lower one may exist. Moves between sites and conformers are taken to be faster than the step. One calculator jumped between all these structures, which is the likely cause of any warning on its trajectory's energy.", "known_errors": ["Against 15 barriers of small molecules on Ru, Rh, Ir and NiAl, derived from measurements (three are those of functionals that match molecular beams, one of them RPBE), the mean absolute error was 0.41 eV (46% of the mean size) in rev-vdW-DF2, 0.50 (55%) in r²SCAN+rVV10, 0.35 (39%) in optB88-vdW and 0.16 (18%) in RPBE. On average rev-vdW-DF2 put the 7 from the gas 0.56 eV (77%) too low, the 5 splittings on the surface 0.29 eV (31%) too low and the 3 recombinations 0.28 eV (22%) too high. In rev-vdW-DF2, 29 differences between them of over 0.2 eV (0.87 on average) were 58% off, and 86% had the right sign. So rev-vdW-DF2 missed our pass mark (0.2 eV and 25%, with differences under 50% off and 85% right in sign). RPBE met it. Trends between faces are barely tested. No measured case had a halogen, a precursor or a large ligand, or was on Mo or a silicide.", "No measured case had B, Si, P, a bare cluster or a C–C scission, and the error in an energy of formation grows with each atom.", "A random 162 steps were searched again on PET-MAD alone, about three times as hard and from another seed. In rev-vdW-DF2 its top was over 0.1 eV lower (about 14% of a typical barrier) in 24, and that much higher in 11. Only 10 of the lower ones were converged saddles that lead to the products, and those were at most 0.5 eV lower.", "As a test of the program alone, VASP made r²SCAN+rVV10 single points on the same structures for 1099 steps of smaller fragments without spin. Its barriers differed from our DFT code's by a mean 0.004 eV (0.6% of their mean size), and by at most 0.03."], "outcome": "The top is a saddle that was converged on DFT's forces, with a negative curvature along its mode. DFT relaxations from its two sides gave the structures before and after it. Those could stop at 0.05 eV/Å, so either may be a shelf and no true minimum.", "top_above_the_reactants_eV": {"rev-vdW-DF2": 2.21, "r²SCAN+rVV10": 2.18, "optB88-vdW": 2.29, "RPBE": 2.49, "range": "0.31 eV, 14% of their mean size (0.11 eV without RPBE)"}, "reaction_energy_eV": {"rev-vdW-DF2": 1.05, "r²SCAN+rVV10": 0.87, "optB88-vdW": 1.14, "RPBE": 1.36, "range": "0.49 eV, 44% of their mean size (0.27 eV without RPBE)", "signs": "agree"}, "rates": {"about": "By transition-state theory, at kT/h over the highest in free energy of the top and the two sides, with no tunnelling, diffusion or count of equivalent paths. Where two fragments meet, a constant is per site, and is to be multiplied by both coverages. The adsorbate's atoms vibrate harmonically on a rigid slab, with imaginary modes and those under 50 cm⁻¹ raised to that, which understates the entropy of what is loosely bound.", "°C": [200, 300, 400], "forward": {"rev-vdW-DF2_zero_point_change_to_the_top_eV": -0.02, "rev-vdW-DF2_prefactor_over_the_top_at_300_°C_per_s": "3.3e+11", "log10_rate_constant_per_s": {"rev-vdW-DF2": [-11.8, -7.7, -4.9], "r²SCAN+rVV10": [-11.5, -7.5, -4.7], "optB88-vdW": [-12.7, -8.5, -5.6], "RPBE": [-14.7, -10.2, -7.0], "range": [3.2, 2.7, 2.3], "range_without_RPBE": [1.2, 1.0, 0.9]}}, "backward": {"rev-vdW-DF2_zero_point_change_to_the_top_eV": -0.03, "rev-vdW-DF2_prefactor_over_the_top_at_300_°C_per_s": "9.4e+12", "log10_rate_constant_per_s": {"rev-vdW-DF2": [1.0, 3.1, 4.6], "r²SCAN+rVV10": [-0.6, 1.8, 3.5], "optB88-vdW": [1.0, 3.1, 4.6], "RPBE": [1.3, 3.4, 4.8], "range": [1.9, 1.6, 1.3], "range_without_RPBE": [1.6, 1.3, 1.1]}}}, "in_rev-vdW-DF2": {"apart": {"BO*": "B to 3 Ir", "B*": "B to 3 Ir", "O*": "O to 3 Ir"}, "along_the_path": {"before": {"eV_against_the_top_on_the_structures_mesh": -2.19, "parting_B1–O2_Å": 1.29, "bonded": "B to 3 Ir; O to 1 Ir"}, "top": {"eV_against_the_top_on_the_structures_mesh": 0.0, "parting_B1–O2_Å": 2.1, "bonded": "B to 3 Ir; O to 2 Ir"}, "after": {"eV_against_the_top_on_the_structures_mesh": -0.81, "parting_B1–O2_Å": 2.97, "bonded": "B to 3 Ir; O to 3 Ir"}}, "at_the_top": {"bonds_to_the_slab_Å": {"B1–Ir(s)": [2.0, 2.04, 2.05], "O2–Ir(s)": [2.0, 2.08]}, "bader_charge_e": -0.23, "bader_charges_e": {"B1": 0.5, "O2": -0.74}, "work_function_eV": {"clean": 5.75, "with_it": 5.84}, "d_band_centre_of_the_bonded_atoms_when_clean_eV": -2.13, "largest_move_of_a_slab_atom_Å": 0.16, "wavenumbers_cm-1": "314i 266 367 495 508 585", "structure_Å": "B1 0.00 0.00 1.19; O2 0.76 -1.91 1.61; Ir(s) -1.45 -0.72 0.02; Ir(s) 0.06 1.72 0.09; Ir(s) 1.56 -0.75 0.08; Ir(s) 0.07 -3.05 0.12"}}, "run_times": ["a search for a fragment's poses with the learned potential PET-MAD (98 atoms): 165 s on 16 vCPUs (AMD EPYC).", "a search for a step's saddles with the learned potential PET-MAD (98 atoms): 651 s on 16 vCPUs (AMD EPYC).", "rev-vdW-DF2 search for a saddle and its ends in our DFT code, with the learned potential PET-MAD choosing the steps (98 atoms): 1,236 s on 16 vCPUs (AMD EPYC).", "rev-vdW-DF2 relaxation of a slab in our DFT code (96 atoms): 58 s on 16 vCPUs (AMD EPYC).", "rev-vdW-DF2 single point on a slab in our DFT code, with a search for lower electronic states, 3 runs (96 to 98 atoms): 30 to 522 s each on 16 vCPUs (AMD EPYC).", "r²SCAN+rVV10 single point on a slab in our DFT code, with a search for lower electronic states, 2 runs (96 to 98 atoms): 206 to 398 s each on 16 vCPUs (AMD EPYC, Intel Xeon).", "optB88-vdW single point on a slab in our DFT code, with a search for lower electronic states, 2 runs (96 to 98 atoms): 52 to 122 s each on 16 vCPUs (AMD EPYC).", "RPBE single point on a slab in our DFT code, with a search for lower electronic states, 2 runs (96 to 98 atoms): 39 to 96 s each on 16 vCPUs (AMD EPYC).", "searches for saddles and their ends with a learned potential, and not DFT (98 atoms): 11 s on one shared H100.", "rev-vdW-DF2 force constants of an adsorbate by finite differences in our DFT code (98 atoms): 498 s on 16 vCPUs (AMD EPYC)."]}